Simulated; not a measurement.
{"formula": "RuIn3", "space_group": "P4_2/mnm", "property": "lattice thermal conductivity", "of": {"temperature_K": 300}, "method": {"name": "the phonons' Boltzmann equation with three-phonon, four-phonon and isotope scattering, and wave-like tunnelling between branches, on forces from r²SCAN", "program": "The DFT code, phono3py 4.13 and FourPhonon 1.3, with our own scripts for the force constants", "known_error": "In our test of r²SCAN near 300 K on 44 crystals that are bonded in three dimensions, it lay typically 13% above single crystals' measured values and 50% above polycrystals', and one in ten was off by a factor of 2."}, "notes": ["The conductivity is a mean over directions, for the perfect lattice as it is at 0 K, whether or not that survives to this temperature.", "The force constants were fitted to the forces in 68 randomly displaced supercells, with Born charges found by perturbation theory with r²SCAN.", "The strongest bonds set the cubic forces' share, which says little of a loosely held atom.", "The carriers' medians are weighted by the heat that each mode carries, and that of the free path needn't be the product of the other two. These medians follow whichever modes still carry the heat, so more scattering can raise them.", "Branches are counted from the lowest at each wavevector.", "The phonons' mesh has 567 wavevectors, and a listed mode's share of the heat is that of all its equivalent wavevectors together. The modes nearest Γ also stand for the longer waves that the mesh misses, so their shares, and those of the lowest frequencies, depend on the mesh.", "Tunnelling between branches is in the conductivity, and is left out of the shares of the heat and of the medians. Tunnelling isn't calculated again for any figure in grains, with one isotope or without four-phonon scattering.", "The grains' walls are taken to scatter every phonon.", "Wavevectors q are in the reciprocal axes of the conventional cell.", "The remaining notes are on the crystal's structure and ground state.", "In an intermetallic compound, boride, carbide or silicide of a transition metal, the gap in r²SCAN can be too wide as well as too narrow."], "values": {"conductivity_W_per_m_K": 3.8, "conductivity_by_axis_W_per_m_K": {"a": 4.0, "b": 4.0, "c": 3.4}, "isotopically_pure_conductivity_W_per_m_K": 3.8, "conductivity_in_100_nm_grains_W_per_m_K": 2.4, "lattice_thermal_diffusivity_mm2_per_s": 2.1, "isochoric_heat_capacity_MJ_per_m3_K": 1.77, "heat_carriers": {"median_free_path_nm": 50, "median_speed_km_per_s": 2.1, "median_lifetime_ps": 22, "percent_of_heat_capacity_that_carries_half_the_heat": 0.69}, "frequency_below_which_heat_is_carried_cm-1": {"50%": 39, "90%": 131}, "percent_of_heat_by_frequency_cm-1": {"0 to 20": 13, "20 to 40": 37, "40 to 60": 19, "60 to 80": 8, "80 to 100": 7, "100 to 120": 3, "120 to 140": 3, "140 to 160": 3, "160 to 180": 2, "over 180": 3}, "percent_of_heat_by_branch": {"1": 26, "2": 18, "3": 22, "4": 2, "5": 1, "6": 2, "7 to 48": 30}, "modes_that_carry_the_most_heat": [{"branch": 3, "at": "q = (1/9, 0, 0)", "equivalent_wavevectors": 4, "frequency_cm-1": 23, "speed_km_per_s": 4.3, "lifetime_ps": 93, "percent_of_heat": 6.5}, {"branch": 1, "at": "q = (1/9, 0, 0)", "equivalent_wavevectors": 4, "frequency_cm-1": 14, "speed_km_per_s": 2.7, "lifetime_ps": 160, "percent_of_heat": 4.2}, {"branch": 3, "at": "q = (1/9, 0, 1/7)", "equivalent_wavevectors": 8, "frequency_cm-1": 37, "speed_km_per_s": 4.2, "lifetime_ps": 27, "percent_of_heat": 3.6}, {"branch": 1, "at": "q = (1/9, 0, 1/7)", "equivalent_wavevectors": 8, "frequency_cm-1": 17, "speed_km_per_s": 2.0, "lifetime_ps": 100, "percent_of_heat": 3.1}, {"branch": 3, "at": "q = (1/9, 1/9, 0)", "equivalent_wavevectors": 4, "frequency_cm-1": 34, "speed_km_per_s": 4.3, "lifetime_ps": 47, "percent_of_heat": 2.9}, {"branch": 3, "at": "q = (0, 0, 1/7)", "equivalent_wavevectors": 2, "frequency_cm-1": 25, "speed_km_per_s": 3.8, "lifetime_ps": 84, "percent_of_heat": 2.9}, {"branch": 3, "at": "q = (1/9, 1/9, 1/7)", "equivalent_wavevectors": 8, "frequency_cm-1": 44, "speed_km_per_s": 4.0, "lifetime_ps": 25, "percent_of_heat": 2.6}, {"branch": 2, "at": "q = (1/9, 0, 0)", "equivalent_wavevectors": 4, "frequency_cm-1": 14, "speed_km_per_s": 2.7, "lifetime_ps": 93, "percent_of_heat": 2.5}], "heat_capacity_weighted_anharmonic_linewidth_percent_of_frequency": 1.2, "cubic_forces_at_classical_thermal_displacements_percent_of_harmonic": 16, "four_phonon_percent_of_heat_carrying_phonons_scattering": 6, "tunnelling_percent_of_conductivity": 5}, "measured": ["Measured: thermal conductivity 2 W/(m K) (polycrystal, 290 K, steady state).", "Measured: thermal conductivity 5.5 W/(m K) (300 K, less the electrons' part, lattice part)."], "structure": {"cell": {"a": 7.023, "c": 7.298}, "sites": [["Ru", "4f", 0.1561, 0.1561, 0], ["In", "4c", 0, 0.5, 0], ["In", "8j", 0.3449, 0.3449, 0.2636]], "relaxed_in": "r²SCAN", "starting_structure": "a calculated one from the Materials Project"}, "ground_state": {"method": "r²SCAN", "program": "dft", "energy_above_hull_meV_per_atom": 0, "magnetic_order": "none"}, "notes_on_the_results": {"notes": ["The conductivity would be 6% higher without four-phonon scattering, and unchanged in the relaxation-time approximation.", "Our own correction for the longest sound waves, which phono3py's mesh samples poorly, gives 13% of the conductivity.", "A separate calculation of its harmonic spectrum, by frozen waves, found no imaginary mode at its own wavevectors."]}, "run_times": {"this_property": ["Drawing of randomly displaced supercells: 1 s on 4 vCPUs (AMD EPYC).", "r²SCAN single point, 72 runs: from 24 s (48 atoms, 18 k-points) to 2.6 min (80 atoms, 36 k-points) on 16 vCPUs (AMD EPYC), summing to 63 min.", "r²SCAN DFPT permittivity and Born charges with their ground state (16 atoms, 108 k-points, 108-point k-mesh for the density and further k-points of its own for the field's response): 41 s on 16 vCPUs (AMD EPYC).", "phono3py and FourPhonon, phonon Boltzmann transport with three-phonon scattering and randomly sampled four-phonon processes, after a fit of force constants to given forces (16 atoms, 567 three-phonon q-points): 3.6 min on 16 vCPUs (AMD EPYC).", "Together these used 18 vCPU-hours."]}}